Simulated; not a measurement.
{"formula": "MgRu2Al2", "space_group": "P4/mbm", "property": "plasma frequency and Fermi velocity", "method": {"name": "r²SCAN", "program": "The DFT code and BoltzTraP2 26.3.1", "known_error": "In our tests on 28 metals, its plasma frequencies missed the measured ones by 13% in the median and were mostly too high, most of all in the magnets Fe and FeSn, at 1.7 and 2.6 times the measured."}, "notes": ["BoltzTraP2 interpolated the bands from 150 irreducible k-points. The sums over the Fermi surface are at 300 K, without spin–orbit coupling. The plasma frequency is Drude's, unscreened. All electrons are taken to have one mean free path λ, which isn't calculated. Correlations that make electrons heavier are left out."], "values": {"plasma_frequency_eV": 2.6, "rms_fermi_velocity_1e5_m_per_s": 3.55, "resistivity_times_mean_free_path_1e-16_ohm_m2": 27.9, "lowest_plasma_frequency_eV": 2.22, "highest_plasma_frequency_eV": 2.77, "resistivity_times_mean_free_path_along_best_axis_1e-16_ohm_m2": 25.4, "resistivity_times_mean_free_path_along_worst_axis_1e-16_ohm_m2": 34.5}, "structure": {"cell": {"a": 6.917, "c": 3.047}, "sites": [["Mg", "2a", 0, 0, 0], ["Ru", "4h", 0.1617, 0.6617, 0.5], ["Al", "4g", 0.3676, 0.8676, 0]], "relaxed_in": "r²SCAN", "starting_structure": "a calculated one from the Alexandria database"}, "ground_state": {"method": "r²SCAN", "program": "dft", "energy_above_hull_meV_per_atom": 82, "magnetic_order": "none"}, "notes_on_the_results": {"notes": ["The plasma frequency is 2.77 eV in the ab plane and 2.22 along c, with a root mean square of 2.60. On their own k-mesh, these sums have 0.30 states per eV and atom at the Fermi level.", "The resistivity times λ is 25.4 × 10⁻¹⁶ Ω m² in the ab plane and 34.5 along c, with a harmonic mean of 27.9."]}, "run_times": {"this_property": ["r²SCAN single point with band energies (10 atoms, 288 k-points, bands at 66 k-points): 20 s on 4 vCPUs (Intel Xeon).", "r²SCAN single point with band energies, 2 runs (10 atoms, 288 k-points): 10 s (bands at 150 k-points) and 11 s (bands at 320 k-points) on 16 vCPUs (AMD EPYC).", "BoltzTraP2, band interpolation and Boltzmann transport, 2 runs (10 atoms, 5 bands): 3 s (66 irreducible k-points) and 4 s (150 irreducible k-points) on 4 vCPUs (Intel Xeon).", "Together these used 7.4 vCPU-minutes."]}}